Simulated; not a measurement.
{"subject": "Diffusion of one Hf adatom at a B step (with a triangular microfacet) of Os(0001)", "series": ["Adatoms at a B step (with a triangular microfacet) of Os(0001), in which the adatom changes", "Hf adatoms at a B step (with a triangular microfacet) of metals' close-packed faces, in which the substrate's metal changes"], "substrate": "The cell has Os₁₀₈ and one adatom, in 8.19 × 19.40 Å at 90°, and is 24.8 Å high. It was cut from the hcp crystal (a = 2.731 Å in r²SCAN+rVV10, and r²SCAN+rVV10's c/a of 1.578), with close-packed rows along x, and its lowest 54 atoms are held. The slab is the vicinal (1 0 -1 8) face, whose straight steps have no kinks and lie only four or five rows apart. The clean slab was relaxed in each semilocal method, also from one random shake, which found nothing lower by over 0.02 eV. No other reconstruction was tried, whatever the real face does.", "method": {"r²SCAN+rVV10": "Plane-wave PAW in the DFT code, with a cutoff of 570 eV (the middle of a smooth one), 4 × 2 k-points shifted off Γ, Gaussian smearing of 0.15 eV extrapolated to zero, and a dipole correction. Sites and saddles were run without spin, unless a test of each found a lower magnetic state. Each site and saddle is converged to 0.03 eV/Å on DFT's own forces, and each saddle's DFT curvature along its path is negative or nearly zero, unless a doubt says otherwise. Forces had an SCF tolerance of 1e-6 eV an atom, which is looser than the default. Each energy had the default, and the program's search for lower electronic states.", "PBEsol": "Converged in the same way at its own lattice constant (-0.1%), with a cutoff of 420 eV. Its points began at r²SCAN+rVV10's, and it had no search of its own for other sites or paths.", "RPBE": "Converged in the same way at its own lattice constant (+1.2%), with a cutoff of 420 eV. Its points began at r²SCAN+rVV10's, and it had no search of its own for other sites or paths.", "search": "The learned potential PET-MAD-S v1.6.0, corrected to this case's 39 r²SCAN+rVV10 points, proposed the structures. From 19 unlike places it found 8 sites and traced 5 paths between sites, and 1 exchange with one surface atom, of which DFT followed the lowest if it came within about 0.6 eV of the hops. Every energy here is DFT's, but which sites a saddle joins, and the stability of each point in other directions, rest on that corrected potential.", "left_out": "The energies have no zero-point or thermal part, and no spin–orbit coupling. The cell is neutral, and the surface has no defects but those named."}, "known_errors": ["Against 5 measured barriers along steps, r²SCAN+rVV10's median error is 35% (0.27 eV), and against 10 measured Ehrlich–Schwoebel barriers it is 0.15 eV (120% of their mean size), with 0.68 eV the worst. PBEsol's are 39% and 136%, and RPBE's 30% and 98%. Always guessing the median measured value would err by 18% and 0.05 eV (44%), so both miss our marks. It was noticed afterwards that one measured descent probably counts from a trap at the step's brink. Counted so, r²SCAN+rVV10's median error falls to 0.10 eV (85%), which still misses. Real steps have kinks, at which descent can be easier. On flat faces, mostly of metals, r²SCAN+rVV10's barriers have a median error of 26% against 87 measurements, which misses our mark of 20%.", "Against 26 measured adsorption energies of metal atoms, nearly all on metals, r²SCAN+rVV10's median error is 26% (0.53 eV; always guessing the measured median gives 15%), and it binds too strongly in 21. That misses our mark of 10%.", "A harder search from other starts, begun on another potential, was made for 7 random cases of this sort (1 slower one had not ended, and may do worse). It changed none of 27 barriers by over 0.03 eV, and 1 more had a value in only one of the searches. Rearranged structures are only met by chance, and it met one over 0.1 eV below the usual search's lowest in none of those cases.", "In 4 random cases at steps, one more layer with a finer k-mesh and more vacuum changed barriers by a mean of 0.02 eV (4% of their mean size) and at most 0.05 eV, and adsorption energies by a mean of 0.01 eV (1% or less of their mean size) and at most 0.01 eV. It changed one case's Ehrlich–Schwoebel barriers by more, from +0.09 to -0.06 eV by a hop, and from -0.07 to -0.16 by exchange. Wider terraces weren't tried. "], "meanings": "An adsorption energy is from the clean slab and the free atom, and is negative where the atom binds. The terrace's hop runs along the step, between the first and second rows behind the edge's own. A barrier for descending counts from the lowest site at the brink, or from the terrace's if the brink has none. An Ehrlich–Schwoebel barrier is the descent's saddle less that of the terrace's hop. In an exchange the adatom takes the place of an atom of the edge, and pushes it out to the step's foot. Exchange on the terrace and along the foot isn't covered, though on some (100) faces it is the terrace's easier move.", "energies_eV": {"barrier for hopping on the terrace": {"r²SCAN+rVV10": 0.474, "PBEsol": 0.457, "RPBE": 0.434}, "barrier for hopping along the step's foot": {"r²SCAN+rVV10": 0.577, "PBEsol": 0.562, "RPBE": 0.53}, "barrier for descending by a hop": {"r²SCAN+rVV10": 1.085, "PBEsol": 1.03, "RPBE": 0.934}, "barrier for descending by exchange": {"r²SCAN+rVV10": 1.274, "PBEsol": 1.348, "RPBE": 1.228}, "adsorption energy at the step's foot": {"r²SCAN+rVV10": -8.286, "PBEsol": -8.597, "RPBE": -7.217}}, "agreement_between_methods": ["The barrier for hopping along the step's foot spans 0.047 eV among these 3 methods, or 8% of their mean size.", "The adsorption energy at the step's foot spans 1.380 eV among these 3 methods, or 17% of their mean size.", "Of descent by a hop and descent by exchange, descent by a hop is lower in r²SCAN+rVV10, PBEsol and RPBE.", "They agree on the sign of each energy that more than one of them gives."], "rates_per_second": {"about": "At 25, 100, 250 and 400 °C, for crossing one copy of that saddle from the site that its barrier counts from, by transition-state theory with no tunnelling or recrossing. Every method takes r²SCAN+rVV10's prefactors, which treat the adatom alone, on a held slab, as a quantum harmonic oscillator. The prefactors haven't been checked against measurements, and an error of 0.1 eV in a barrier changes a rate 49-fold at 25 °C and 5.6-fold at 400 °C.", "hopping on the terrace": {"prefactor": "1.9e12, 1.9e12, 1.9e12, 1.9e12 (from vibrations of 2.3, 2.4 and 5.5 THz at the site, and 2.9 and 5.4 THz across the saddle)", "r²SCAN+rVV10": "1.9e4, 7.7e5, 5.2e7, 5.5e8", "PBEsol": "3.6e4, 1.3e6, 7.6e7, 7.3e8", "RPBE": "8.9e4, 2.7e6, 1.3e8, 1.1e9", "fastest_over_slowest": "4.7, 3.5, 2.4, 2"}, "hopping along the step's foot": {"prefactor": "1.7e12, 1.7e12, 1.7e12, 1.7e12 (from vibrations of 2.0, 2.9 and 4.6 THz at the site, and 3.9 and 4.2 THz across the saddle)", "r²SCAN+rVV10": "2.9e2, 2.7e4, 4.6e6, 8.0e7", "PBEsol": "5.3e2, 4.3e4, 6.4e6, 1.0e8", "RPBE": "1.8e3, 1.2e5, 1.3e7, 1.8e8", "fastest_over_slowest": "6.2, 4.3, 2.8, 2.2"}, "descending by a hop": {"prefactor": "2.4e12, 2.4e12, 2.4e12, 2.4e12 (from vibrations of 2.3, 2.5 and 5.5 THz at the site, and 2.5 and 5.1 THz across the saddle)", "r²SCAN+rVV10": "1.1e-6, 5.3e-3, 8.4e1, 1.8e4", "PBEsol": "9.3e-6, 2.9e-2, 2.8e2, 4.6e4", "RPBE": "3.9e-4, 5.8e-1, 2.4e3, 2.4e5", "fastest_over_slowest": "3.6e2, 1.1e2, 28, 14"}, "descending by exchange": {"prefactor": "1.9e12, 1.9e12, 1.9e12, 1.9e12 (assumed to be that for hopping on the terrace, so these rates may be tenfold off or more)", "r²SCAN+rVV10": "5.6e-10, 1.2e-5, 1.0e0, 5.6e2", "PBEsol": "3.2e-11, 1.2e-6, 2.0e-1, 1.6e2", "RPBE": "3.4e-9, 5.0e-5, 2.9e0, 1.2e3", "fastest_over_slowest": "1.1e2, 42, 14, 7.9"}}, "sites_and_saddles_in_r²SCAN+rVV10": {"terrace site": {"nearest_neighbours_A": "2 Os at 2.54, 1 Os at 2.58", "distance_beyond_the_edge's_row_A": -3.83, "height_over_the_edge's_row_A": 2.01, "most_displaced_atom_of_the_slab": "Os, by 0.10 Å", "adatom's_Bader_charge_e": 1.29, "adatom's_Hirshfeld_moment_muB": 0.0, "change_in_the_work_function_eV": -0.76, "atoms_around_the_adatom_A": "Hf 0.00 0.00 0.00; Os -1.42 -0.36 -2.07; Os 1.43 -0.36 -2.07; Os 0.00 2.08 -1.53; Os 0.00 -2.62 -2.62; Os -2.75 2.02 -1.59; Os 2.75 2.02 -1.59; Os 0.00 0.93 -3.97"}, "saddle on the terrace": {"energy_over_the_terrace_site_eV": 0.474, "nearest_neighbours_A": "1 Os at 2.46, 1 Os at 2.49, 1 Os at 2.87", "distance_beyond_the_edge's_row_A": -3.32, "height_over_the_edge's_row_A": 2.02, "most_displaced_atom_of_the_slab": "Os, by 0.10 Å", "adatom's_Bader_charge_e": 1.28, "adatom's_Hirshfeld_moment_muB": 0.0, "change_in_the_work_function_eV": -0.78, "adatom's_rough_share_of_the_motion_along_the_path": 0.94, "atoms_around_the_adatom_A": "Hf 0.00 0.00 0.00; Os 0.52 -0.90 -2.23; Os -0.95 1.59 -1.67; Os 1.82 1.51 -1.64; Os -2.27 -0.84 -2.19; Os 0.45 3.72 -1.24; Os 3.22 -0.82 -2.23"}, "site at the brink": {"energy_over_the_terrace_site_eV": 0.28, "nearest_neighbours_A": "1 Os at 2.53, 2 Os at 2.55", "distance_beyond_the_edge's_row_A": -1.47, "height_over_the_edge's_row_A": 2.01, "most_displaced_atom_of_the_slab": "Os, by 0.11 Å", "adatom's_Bader_charge_e": 1.25, "adatom's_Hirshfeld_moment_muB": 0.0, "change_in_the_work_function_eV": -0.79, "atoms_around_the_adatom_A": "Hf 0.00 0.00 0.00; Os 0.00 1.95 -1.62; Os -1.44 -0.36 -2.07; Os 1.45 -0.36 -2.07; Os -2.74 1.88 -1.62; Os 2.75 1.88 -1.62; Os 0.00 -2.64 -2.62; Os 0.00 0.91 -3.96"}, "saddle of the descent by a hop": {"energy_over_the_terrace_site_eV": 1.365, "nearest_neighbours_A": "2 Os at 2.44", "distance_beyond_the_edge's_row_A": 0.94, "height_over_the_edge's_row_A": 1.8, "most_displaced_atom_of_the_slab": "Os, by 0.09 Å", "adatom's_Bader_charge_e": 1.06, "adatom's_Hirshfeld_moment_muB": 0.0, "change_in_the_work_function_eV": -0.77, "adatom's_rough_share_of_the_motion_along_the_path": 0.99, "atoms_around_the_adatom_A": "Hf 0.00 0.00 0.00; Os 1.44 -0.50 -1.91; Os -1.44 -0.50 -1.91; Os 0.00 -2.69 -2.43; Os 0.00 0.91 -3.70; Os 4.10 -0.51 -1.97; Os 2.74 -2.72 -2.46; Os -2.74 -2.72 -2.46"}, "saddle of the descent by exchange": {"energy_over_the_terrace_site_eV": 1.555, "nearest_neighbours_A": "1 Os at 2.47, 1 Os at 2.58, 1 Os at 2.68", "distance_beyond_the_edge's_row_A": -0.62, "height_over_the_edge's_row_A": 1.45, "most_displaced_atom_of_the_slab": "Os, by 1.40 Å, with its neighbours 1 Hf at 2.47, 1 Os at 2.47, 1 Os at 2.62 Å", "adatom's_Bader_charge_e": 1.38, "adatom's_Hirshfeld_moment_muB": -0.03, "cell's_moment_muB": 1.24, "change_in_the_work_function_eV": -0.58, "adatom's_rough_share_of_the_motion_along_the_path": 0.34, "atoms_around_the_adatom_A": "Hf 0.00 0.00 0.00; Os -0.40 2.25 -0.92; Os 1.34 -1.34 -1.76; Os -1.55 -1.31 -1.75; Os 2.66 0.94 -1.22; Os -2.79 1.01 -1.26; Os -0.12 -0.01 -3.61; Os 1.21 2.34 -2.99; Os -1.51 2.35 -3.12"}, "site at the step's foot": {"nearest_neighbours_A": "1 Os at 2.59, 2 Os at 2.68, 2 Os at 2.82", "distance_beyond_the_edge's_row_A": 2.45, "height_over_the_edge's_row_A": 0.03, "most_displaced_atom_of_the_slab": "Os, by 0.09 Å", "adatom's_Bader_charge_e": 1.42, "adatom's_Hirshfeld_moment_muB": 0.0, "change_in_the_work_function_eV": -0.36, "atoms_around_the_adatom_A": "Hf 0.00 0.00 0.00; Os 0.00 -1.03 -2.38; Os -1.40 1.32 -1.86; Os 1.40 1.32 -1.86; Os -1.40 -2.39 -0.53; Os 1.40 -2.39 -0.53; Os -2.73 -0.97 -2.28; Os 2.73 -0.98 -2.28; Os 0.00 3.65 -1.39"}, "saddle along the step's foot": {"energy_over_the_terrace_site_eV": -0.233, "nearest_neighbours_A": "2 Os at 2.48, 2 Os at 2.92", "distance_beyond_the_edge's_row_A": 2.4, "height_over_the_edge's_row_A": 0.16, "most_displaced_atom_of_the_slab": "Os, by 0.12 Å", "adatom's_Bader_charge_e": 1.41, "adatom's_Hirshfeld_moment_muB": 0.0, "change_in_the_work_function_eV": -0.44, "adatom's_rough_share_of_the_motion_along_the_path": 0.96, "atoms_around_the_adatom_A": "Hf 0.00 0.00 0.00; Os 0.00 1.44 -2.02; Os 0.00 -2.40 -0.63; Os -1.37 -0.91 -2.41; Os 1.37 -0.91 -2.41; Os 2.74 -2.31 -0.66; Os -2.74 -2.31 -0.66; Os 2.75 1.40 -2.01; Os -2.75 1.40 -2.01"}}, "clean_surface": {"work_function_eV": {"r²SCAN+rVV10": 5.12, "PBEsol": 5.12, "RPBE": 4.86}}, "free_atom": {"moment_muB": {"r²SCAN+rVV10": 2.0, "PBEsol": 2.0, "RPBE": 2.0}}, "run_times": ["r²SCAN+rVV10 relaxation of a bulk metal in the DFT code (2 atoms): 18 s on 8 vCPUs (AMD EPYC).", "r²SCAN+rVV10 relaxation of a clean slab (108 atoms): 79 s on one H100.", "search for sites and paths on the learned potential PET-MAD-S v1.6.0 (109 atoms): 505 s on 8 vCPUs (Intel Xeon).", "r²SCAN+rVV10 single points that steer the search in the DFT code, 6 runs (109 atoms): 21 to 62 s each on one H100.", "search for sites and paths on the learned potential PET-MAD-S v1.6.0, corrected to the DFT points so far, 3 runs (109 atoms): 199 to 429 s each on 8 vCPUs (AMD EPYC, Intel Xeon).", "r²SCAN+rVV10 points that settle a minimum, and its search for lower states, in the DFT code, 3 runs (109 atoms): 101 to 125 s each on one H100.", "r²SCAN+rVV10 points that settle a saddle, and its search for lower states, in the DFT code, 5 runs (109 atoms): 127 to 648 s each on one H100.", "r²SCAN+rVV10 single point of a clean slab, with the search for lower states, in the DFT code (108 atoms): 69 s on one H100.", "r²SCAN+rVV10 states of a free atom in the DFT code (1 atoms): 61 s on 8 vCPUs (AMD EPYC).", "r²SCAN+rVV10 single points for the adatom's vibrations in the DFT code, 6 runs (109 atoms): 34 to 44 s each on one H100.", "PBEsol relaxation of a bulk metal in the DFT code (2 atoms): 9 s on 8 vCPUs (AMD EPYC).", "PBEsol relaxation of a clean slab, 2 runs (108 atoms): 11 to 28 s each on one H100.", "PBEsol single point of a clean slab, with the search for lower states, in the DFT code (108 atoms): 27 s on one H100.", "PBEsol states of a free atom in the DFT code (1 atoms): 22 s on 8 vCPUs (AMD EPYC).", "PBEsol points that settle a minimum, and its search for lower states, in the DFT code, 3 runs (109 atoms): 35 to 45 s each on one H100.", "PBEsol points that settle a saddle, and its search for lower states, in the DFT code, 4 runs (109 atoms): 39 to 69 s each on one H100.", "RPBE relaxation of a bulk metal in the DFT code (2 atoms): 9 s on 8 vCPUs (AMD EPYC).", "RPBE relaxation of a clean slab, 2 runs (108 atoms): 10 to 28 s each on one H100.", "RPBE single point of a clean slab, with the search for lower states, in the DFT code (108 atoms): 32 s on one H100.", "RPBE states of a free atom in the DFT code (1 atoms): 27 s on 8 vCPUs (AMD EPYC).", "RPBE points that settle a minimum, and its search for lower states, in the DFT code, 3 runs (109 atoms): 38 to 43 s each on one H100.", "RPBE points that settle a saddle, and its search for lower states, in the DFT code, 4 runs (109 atoms): 40 to 81 s each on one H100."]}